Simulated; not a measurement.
{"formula": "La2FeB10", "space_group": "Pbam", "property": "electric field gradients and quadrupole couplings", "method": {"name": "r²SCAN", "program": "dft", "known_error": "In our tests on 74 crystals, none a known magnet or with a U, 83 quadrupole couplings lay typically 10% from the measured ones, but small ones can be far off, and in four salts with nearly degenerate d orbitals Fe's Mössbauer splittings were mostly 1.6 to 3 times too large."}, "notes": ["The gradients are for atoms at rest. Vzz is the tensor's principal value of largest size. A coupling is the size of eQVzz/h, for the isotope's tabulated quadrupole moment Q (Stone, IAEA, INDC(NDS)-0833, 2021). A site's number counts its element's sites in the structure's order.", "The gradients are those of the magnetic state, whose order, uneven filling of the orbitals or slight distortion can give a site a gradient or an asymmetry that the structure's symmetry forbids. Where it makes a site's atoms differ, the largest is given. An NQR line leaves out the hyperfine field of that order, which would split it.", "The remaining notes are on the crystal's structure and ground state.", "r²SCAN can give a metal moments that are too large, or that the real one lacks, and can choose the wrong order."], "caution": "Some of these results are doubtful; see the notes after them.", "structure": {"cell": {"a": 5.694, "b": 11.345, "c": 4.229}, "sites": [["La", "4g", 0.1989, 0.3645, 0], ["Fe", "2b", 0, 0, 0.5], ["B", "4h", 0.0374, 0.1869, 0.5], ["B", "4h", 0.1286, 0.5409, 0.5], ["B", "4h", 0.1545, 0.697, 0.5], ["B", "8i", 0.2023, 0.1127, 0.2033]], "relaxed_in": "r²SCAN", "starting_structure": "a calculated one from the Alexandria database"}, "values": {"sites": {"La": {"Vzz_1e21_V_per_m2": 5.46, "asymmetry": 0.49, "isotope": "139La", "quadrupole_coupling_size_MHz": 27.2, "highest_NQR_line_MHz": 5.68}, "Fe": {"Vzz_1e21_V_per_m2": -6.99, "asymmetry": 0.28}, "B1": {"Vzz_1e21_V_per_m2": -0.86, "asymmetry": 0.41, "Vzz_axis": "towards a neighbouring B", "isotope": "11B", "quadrupole_coupling_size_MHz": 0.841, "highest_NQR_line_MHz": 0.432}, "B2": {"Vzz_1e21_V_per_m2": -0.83, "asymmetry": 0.03, "Vzz_axis": "towards a neighbouring B", "isotope": "11B", "quadrupole_coupling_size_MHz": 0.814, "highest_NQR_line_MHz": 0.407}, "B3": {"Vzz_1e21_V_per_m2": -0.88, "asymmetry": 0.0, "Vzz_axis": "towards a neighbouring B", "isotope": "11B", "quadrupole_coupling_size_MHz": 0.864, "highest_NQR_line_MHz": 0.432}, "B4": {"Vzz_1e21_V_per_m2": -0.89, "asymmetry": 0.09, "Vzz_axis": "towards a neighbouring B", "isotope": "11B", "quadrupole_coupling_size_MHz": 0.875, "highest_NQR_line_MHz": 0.438}}}, "ground_state": {"method": "r²SCAN", "program": "dft", "energy_above_hull_meV_per_atom": 0, "magnetic_order": "antiferromagnetic"}, "notes_on_the_results": {"notes": ["By Löwdin's projections, B1's p orbital along the axis of Vzz holds 0.90 electrons, and the two across it 0.82 each on average; B3's p orbital along the axis of Vzz holds 0.90 electrons, and the two across it 0.78 each on average; B4's p orbital along the axis of Vzz holds 0.90 electrons, and the two across it 0.81 each on average. These counts move charge from anions to cations, so they compare only between sites with like neighbours, and to about 0.03 electron. In our tests an imbalance of under 0.2 electron followed the gradient poorly.", "At La and Fe, a coarser mesh of k-points may change the gradient by up to a quarter, or by 0.04 × 10²¹ V/m² where it is small."]}, "run_times": {"this_property": ["r²SCAN single point with electric field gradients, 2 runs (52 atoms, spin-polarised): 2.9 min (90 k-points) and 6.2 min (192 k-points) on 16 vCPUs (AMD EPYC).", "r²SCAN single point (52 atoms, 180 k-points, spin-polarised): 8.2 min on 16 vCPUs (AMD EPYC).", "Together these used 4.6 vCPU-hours."]}}